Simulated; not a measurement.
{"formula": "NiZr2S4", "space_group": "Fd-3m", "property": "electric field gradients and quadrupole couplings", "method": {"name": "r²SCAN", "program": "dft", "known_error": "In our tests on 74 crystals, 83 quadrupole couplings of various elements lay typically 10% from the measured ones, and within 25% four times in five, though small ones can be far off."}, "notes": ["The gradients are for atoms at rest. Vzz is the tensor's principal value of largest size. A coupling is the size of eQVzz/h, for the isotope's tabulated quadrupole moment Q (Stone, IAEA, INDC(NDS)-0833, 2021)."], "caution": "Some of these results are doubtful; see the notes after them.", "values": {"sites": {"Ni": {"Vzz_1e21_V_per_m2": 0.0}, "Zr": {"Vzz_1e21_V_per_m2": 1.56, "asymmetry": 0.0, "isotope": "91Zr", "quadrupole_coupling_size_MHz": 6.63, "highest_NQR_line_MHz": 1.99}, "S": {"Vzz_1e21_V_per_m2": 2.53, "asymmetry": 0.0, "Vzz_axis": "along ⟨111⟩ (towards a neighbouring Ni)", "isotope": "33S", "quadrupole_coupling_size_MHz": 4.24, "highest_NQR_line_MHz": 2.12}}}, "structure": {"origin_choice": 2, "cell": {"a": 10.289}, "sites": [["Ni", "8a", 0.125, 0.125, 0.125], ["Zr", "16d", 0.5, 0.5, 0.5], ["S", "32e", 0.249, 0.249, 0.249]], "relaxed_in": "r²SCAN", "starting_structure": "a calculated one from the Alexandria database"}, "ground_state": {"method": "r²SCAN", "program": "dft", "energy_above_hull_meV_per_atom": 65, "magnetic_order": "none"}, "notes_on_the_results": {"notes": ["Among the atoms of S, Vzz lies along 4 different directions.", "By Löwdin's projections, S's p orbital along the axis of Vzz holds 1.54 electrons, and the two across it 1.57 each on average. These counts move charge from anions to cations, so they compare only between sites with like neighbours, and to about 0.03 electron. In our tests an imbalance of under 0.2 electron followed the gradient poorly.", "At Zr, a coarser mesh of k-points may change the gradient by up to a quarter, or by 0.04 × 10²¹ V/m² where it is small.", "The remaining notes are on the crystal's structure and ground state.", "The crystal lies 65 meV per atom above another structure of this formula, one from the Materials Project in space group Cm."]}, "run_times": {"this_property": ["r²SCAN single point with electric field gradients, 2 runs (14 atoms): 20 s (7×7×7 k-mesh) and 40 s (9×9×9 k-mesh) on 4 vCPUs (Intel Xeon).", "r²SCAN single point (14 atoms, 7×7×7 k-mesh): 23 s on 4 vCPUs (Intel Xeon).", "Together these used 5.5 vCPU-minutes."]}}